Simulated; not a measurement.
{"formula": "LiTlFeBr4", "space_group": "I-4", "property": "relaxed structure and formation energy", "method": {"name": "r²SCAN+U+rVV10 (U = 2.5 eV on Fe)", "program": "our DFT code", "known_error": "On oxides and halides with a U in our tests, it missed measured formation enthalpies by 0.03 eV per atom and volumes by 2% on average. Its competing phases and elements may have used any of our builds. Put on one zero, their energies agreed within 0.13 meV per atom in nine of ten, but about one magnetic run in fifty ended in another state."}, "notes": ["A learned potential took the relaxation's first steps, and DFT finished it. No distortion of lower symmetry was looked for, except any that an order of spins or orbitals brings, so the crystal may be unstable against one.", "The values with spin–orbit coupling rest on a further run, with no atom moved and the spins started along c. All the others leave it out. In our tests on six compounds, our DFT code and VASP differed by 0.01 eV per atom on average in the coupling's effect on the formation energy.", "The hull is built from a list of measured and predicted phases of these elements, in the same method. Most of those were relaxed by a learned potential and then loosely by DFT, which in a few left the potential's cell as it was.", "The energies of the metals with a U, and of O₂, F₂ and Cl₂, each have a shift that is fitted to measured formation enthalpies.", "The formation energy is relative to bcc Li, hcp Tl, Fe's fitted energy and solid Br₂.", "Our list of phases has no other structure of this formula, so none was compared.", "Its gap is called direct or indirect in the zone of the magnetic cell, which is twice as large as the crystal's primitive cell and folds its bands.", "In our tests on five chlorides and bromides, the gap in r²SCAN with a U was up to 1.5 eV too narrow.", "r²SCAN+U+rVV10 can choose the wrong magnetic order, or give one to a crystal that really has none."], "caution": "Some of these results are doubtful; see the notes after them.", "structure": {"cell": {"a": 7.17, "c": 8.355}, "sites": [["Li", "2a", 0, 0, 0], ["Tl", "2b", 0, 0, 0.5], ["Fe", "2c", 0, 0.5, 0.25], ["Br", "8g", 0.1873, 0.2238, 0.1647]], "relaxed_in": "r²SCAN+U+rVV10 (U = 2.5 eV on Fe)", "before_relaxation": {"source": "a calculated one from the Alexandria database", "space_group": "I-4", "cell": {"a": 7.233, "c": 9.442}, "sites": [["Li", "2a", 0, 0, 0], ["Tl", "2b", 0, 0, 0.5], ["Fe", "2c", 0, 0.5, 0.25], ["Br", "8g", 0.173, 0.2413, 0.1452]]}}, "values": {"formation_energy_eV_per_atom": -1.068, "energy_above_hull_meV_per_atom": 76, "band_gap_eV": 2.87, "gap_is_direct": false, "least_direct_gap_eV": 2.92, "density_g_per_cm3": 4.54, "volume_Å3_per_atom": 30.68, "magnetic_order": "antiferromagnetic", "kind_of_order_is_decided_in_this_method": true, "net_moment_μB_per_formula_unit": 0.0, "formation_energy_with_spin_orbit_eV_per_atom": -1.04, "band_gap_with_spin_orbit_eV": 2.82, "dimensions_of_bonding": 3, "is_polar": false, "nearest_neighbours_Å": {"Fe–Br": 2.5, "Li–Br": 2.5, "Tl–Br": 3.29}, "neighbours": {"Li": "4 Br at 2.50 Å [LiBr₄ tetrahedron]", "Tl": "8 Br (4 at 3.29 and 4 at 3.50 Å) [TlBr₈ triangular dodecahedron]", "Fe": "4 Br at 2.50 Å [FeBr₄, with angles of 95 and 147°]", "Br": "1 Fe at 2.50 Å, 1 Li at 2.50 Å and 2 Tl at 3.29 and 3.50 Å"}, "lowest_mixture_of_other_formulas": [{"formula": "TlFeBr3", "space_group": "Pnma", "share_of_atoms": 0.714, "formation_energy_eV_per_atom": -0.907, "structure_is_from": "the Materials Project"}, {"formula": "LiBr", "space_group": "Fm-3m", "share_of_atoms": 0.286, "formation_energy_eV_per_atom": -1.736, "structure_is_from": "the Materials Project"}], "energy_above_that_mixture_meV_per_atom": 76}, "notes_on_the_results": {"notes": ["The lowest orders that were compared lie within 1 meV per magnetic atom of each other, so in this method the crystal would order only below about 10 K, if at all, unless other pairs of spins couple more strongly.", "Through its 4 Br, Li shares edges with 2 Tl, and corners with 4 Tl and 4 Fe. Through its 8 Br, Tl shares edges with 2 Li and 4 Fe, and corners with 4 Li and 8 Tl. Through its 4 Br, Fe shares edges with 4 Tl, and corners with 4 Li.", "Occupations of the d shells' natural orbitals, out of 1 for each spin, with U = 2.5 eV on Fe: Fe, majority 1.00 × 4, 0.99 and minority 0.98, 0.19, 0.05, 0.04 × 2.", "The electrons with a U may settle in several states, and this is the lowest that a search found in this cell."]}, "run_times": {"relaxation_and_ground_state": ["The learned potential PET-OMat, first guess at the structure, which DFT may not use (7 atoms): 8 s on 4 vCPUs (AMD EPYC).", "Our DFT code, r²SCAN+U+rVV10 single point, 14 runs (spin-polarised): from 10 s (7 atoms, 32 k-points, light settings) to 38 s (7 atoms, 4×4×4 k-mesh) on 4 vCPUs (Intel Xeon), summing to 4.5 min.", "Our DFT code, r²SCAN+U+rVV10 single point, 3 runs (14 atoms, spin-polarised, light settings): from 6 s (16 k-points) to 16 s (64 k-points) on 16 vCPUs (Intel Xeon), summing to 35 s.", "Our DFT code, r²SCAN+U+rVV10 search for the lowest filling of the orbitals, 2 runs (spin-polarised, light settings): 39 s (14 atoms, 9 k-points) and 1.7 min (7 atoms, 16 k-points) on 4 vCPUs (Intel Xeon).", "Our DFT code, r²SCAN+U+rVV10 relaxation, 4 runs (spin-polarised): from 9 s (7 atoms, 4×4×4 k-mesh, 2 steps) to 41 s (7 atoms, 4×4×4 k-mesh, 7 steps) on 16 vCPUs (Intel Xeon), summing to 1.9 min.", "Our DFT code, r²SCAN+U+rVV10 single point (7 atoms, 3×3×3 k-mesh, light settings): 20 s on 4 vCPUs (Intel Xeon).", "Our DFT code, r²SCAN+U+rVV10 single point with band energies, 3 runs (14 atoms, spin-polarised): from 18 s (16 k-points, bands at 11 k-points) to 34 s (96 k-points, bands at 42 k-points) on 16 vCPUs (Intel Xeon), summing to 84 s.", "Our DFT code, r²SCAN+U+rVV10+SOC single point with band energies (14 atoms, 16 k-points, bands at 11 k-points): 25 s on 16 vCPUs (Intel Xeon).", "Together these used 97 vCPU-minutes."]}}